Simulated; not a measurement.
{"formula": "Cu2CdSiTeS3", "space_group": "Cm", "property": "electronic permittivity and Born charges", "method": {"name": "HSE06 perturbation theory, with the ions held, on the structure from r²SCAN", "program": "dft", "known_error": "In our tests of HSE06 on 19 crystals without moments, the electronic permittivity was typically 2% from the measured one, and at worst 35% too low."}, "notes": ["Those differ slightly, which adds to the error of any difference between the runs, and can by itself fail a check.", "The indices and the reflectance, at normal incidence, hold well below the gap and above the vibrations, and the polarisability is by Clausius and Mossotti's relation. A single permittivity is a mean over directions, and the single index and the reflectance follow from the mean electronic permittivity. The principal indices are listed lowest first, and the birefringence is their spread.", "Tensors have x along a and y in the plane of a and b, and a Born tensor is that of the atom at its site's listed position, with a row for each direction of the field. An element's sites are numbered in the structure's order.", "The structure's stability wasn't tested in HSE06.", "The values leave out spin–orbit coupling.", "The remaining notes are on the crystal's structure and ground state.", "r²SCAN puts Cu's and Ag's filled d levels too high, so such a compound's gap is typically 0.6 to 1.1 eV too narrow, and can close."], "caution": "Some of these results are doubtful; see the notes after them.", "structure": {"cell": {"a": 7.997, "b": 7.938, "c": 6.551, "beta": 125.76}, "sites": [["Cu", "4b", 0, 0.2243, 0], ["Cd", "2a", 0.4897, 0, 0.4568], ["Si", "2a", 0.9613, 0, 0.4619], ["Te", "2a", 0.3454, 0, 0.7517], ["S", "2a", 0.8821, 0, 0.7249], ["S", "4b", 0.3495, 0.2834, 0.2149]], "relaxed_in": "r²SCAN", "starting_structure": "a calculated one from the Open Quantum Materials Database"}, "values": {"electronic_permittivity": 6.84, "refractive_index": 2.62, "principal_refractive_indices": [2.577, 2.603, 2.665], "birefringence": 0.088, "reflectance_below_the_gap": 0.2, "electronic_polarisability_Å3_per_formula_unit": 26.6, "electronic_permittivity_tensor": [[7.0, 0, 0.15], [0, 6.64, 0], [0.15, 0, 6.88]], "born_charges_e": [{"site": "Cu", "mean": 0.83, "tensor": [[0.86, 0.07, 0.01], [-0.08, 0.82, 0], [0.04, -0.05, 0.82]]}, {"site": "Cd", "mean": 2.4, "tensor": [[2.58, 0, -0.1], [0, 2.67, 0], [-0.08, 0, 1.94]]}, {"site": "Si", "mean": 2.82, "tensor": [[2.68, 0, 0.01], [0, 2.8, 0], [0.08, 0, 2.97]]}, {"site": "Te", "mean": -1.15, "tensor": [[-1.66, 0, -0.01], [0, -0.63, 0], [-0.06, 0, -1.15]]}, {"site": "S1", "mean": -1.89, "tensor": [[-2.62, 0, 0.31], [0, -1.2, 0], [0.29, 0, -1.85]]}, {"site": "S2", "mean": -1.92, "tensor": [[-1.35, -0.14, -0.12], [0.01, -2.63, -0.36], [-0.15, -0.33, -1.78]]}]}, "ground_state": {"method": "r²SCAN", "program": "dft", "energy_above_hull_meV_per_atom": 58, "magnetic_order": "none"}, "notes_on_the_results": {"notes": ["The field's k-mesh was a little too coarse. So HSE06's response is corrected by two thirds of the change that r²SCAN shows from that mesh to a converged one, since HSE06's electronic permittivity changed by about that share in our tests. Uncorrected, the mean electronic permittivity is 6.64.", "Where the gap without exact exchange is narrow or closed, as it is here, HSE06's electronic permittivity can be far off."]}, "run_times": {"this_property": ["HSE06 single point (8 atoms, 60 k-points): 21 s on 16 vCPUs (AMD EPYC).", "HSE06 DFPT permittivity and Born charges with their ground state (8 atoms, 60 k-points): 14 min on 16 vCPUs (AMD EPYC).", "r²SCAN DFPT permittivity and Born charges with their ground state (8 atoms, 60 k-points): 84 s on 16 vCPUs (AMD EPYC).", "r²SCAN DFPT permittivity and Born charges with their ground state (8 atoms, 128 k-points, 432-point k-mesh for the density and further k-points of its own for the field's response): 2.0 min on 16 vCPUs (AMD EPYC).", "Together these used 4.7 vCPU-hours."]}}